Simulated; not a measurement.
{"title": "The resistivity that dilute Rh adds to Ir", "method": "Plane-wave PAW DFT in our DFT code, at 570 eV with a Fermi–Dirac smearing of 0.1 eV. In a small cell of 64 sites, r²SCAN relaxed each defect from one or more shaken starts with no symmetry, and the lowest end was searched for lower electronic and magnetic states in each functional but LAK, which is run without spin, and only where r²SCAN finds no moment. A moment that gains under 0.01 eV is dropped. That form, and up to two within 0.2 eV of it, were then relaxed with their symmetry held in a large cell of 216 sites at the crystal's own lattice, which chose between them. The resistivity is that of a lone defect in the infinite metal, to all orders in the large cell's self-consistent potential (on 4×4×4 k-points), and is averaged over its equivalent sites and orientations. One at.% is one defect for each 100 of the crystal's atoms. PBEsol, RPBE and LAK take the same structure, scaled to their own volume of the crystal. It's the cold, dilute limit, with no phonons, clusters or Kondo effect, and with no spin–orbit coupling unless that is named.", "our tests": "In our r²SCAN tests on about ten symmetric defects in six good metals, a denser mesh or a smearing of 0.04 eV changed the resistivity by at most 2%, and a cell of half the size by at most 4% (or 5% for one very weak scatterer). On 28 impurities' places, about twice as many fresh starts of the same kinds found nothing lower by more than about 0.01 eV, but other kinds of start often did. The functionals' spread is no bound on the error. Where H, B, C, N, O, F, P, S, Cl or Ar stands for a host atom, it was also searched from farther off that site. That found a lower form or pair at about one site in five, as their records say. Other guests had that search only in a few roomy hosts. About 600 of the searched sites also had a wider search in VASP, which led to a still lower form or pair at about 4% of them, so some of the rest probably have one too.", "lab check": "This method passed its lab check on elemental metals. The main method differed from the measured residual resistivities of 67 solutes and vacancies, in 12 elemental metals, by 30% on average, where our limit for passing is 35%. The 6 vacancies were off by a factor of 1.6 on average (5 too high), and the 12 solutes in cobalt by a factor of 1.6 on average (11 too low). The worst was a magnetic solute, too low by a factor of 4.9 in r²SCAN, but within a quarter in three other functionals. The main method differed from 6 less certain values, among them Ru's only two, by a factor of 2.3 on average. We found no measurement for Rh, Ir or a compound.", "host": {"formula": "Ir", "structure": "fcc", "space group": "Fm-3m (225)", "a, b and c in r²SCAN, Å": [3.846, 3.846, 3.846]}, "defects": [{"defect": "Rh on the Ir site", "the added resistivity in the dilute limit, in µΩ·cm per at.%, as a mean over directions": {"r²SCAN": 0.181, "PBEsol": 0.169, "RPBE": 0.176, "LAK": 0.227}, "the methods' range, as % of their mean": 31, "that resistivity from the small cell, in r²SCAN": {"relaxed": 0.161, "with the host's atoms left on their sites": 0.147, "relaxed, with spin–orbit coupling": 0.257}, "the relaxed defect, in r²SCAN": {"nearest atoms' distances from it, Å (and those of their sites in the perfect crystal)": ["12 Ir at 2.72 (2.72)"], "largest move of a host atom, Å": 0.01, "swelling of the crystal at a fixed number of sites, Å³, from the stress": -0.5, "Bader charge, e": 0.13}, "search": {"starts": 1}, "doubts": ["Some of these results are doubtful; see the notes after them."], "notes_on_the_results": {"doubts": ["Spin–orbit coupling, which these values lack, raises the small cell's by 60%."]}}], "series": ["The resistivity of Rh in place of an atom in conductors for wiring", "The resistivity of foreign atoms on the Ir site of Ir"], "structures, in r²SCAN": {"crystal": {"primitive vectors, Å": [[0.0, 1.9228, 1.9228], [1.9228, 0.0, 1.9228], [1.9228, 1.9228, 0.0]], "atoms, Å": ["Ir 0 0 0"], "supercell, in primitive vectors": [[6, 0, 0], [0, 6, 0], [0, 0, 6]]}, "Rh on the Ir site": {"place in the crystal, Å": [0.0, 0.0, 0.0], "nearest atoms, from there": ["Rh 0 0 0", "Ir 1.924 1.924 0", "Ir -1.924 -1.924 0", "Ir 1.924 0 1.924", "Ir 0 -1.924 1.924", "Ir -1.924 0 -1.924", "Ir 0 1.924 -1.924", "Ir 0 1.924 1.924", "Ir -1.924 0 1.924", "Ir -1.924 1.924 0", "Ir 0 -1.924 -1.924", "Ir 1.924 0 -1.924", "Ir 1.924 -1.924 0", "Ir 0 0 3.84", "Ir 0 3.84 0", "Ir -3.84 0 0", "Ir 3.84 0 0", "Ir 0 -3.84 0", "Ir 0 0 -3.84"]}}, "run_times": ["r²SCAN relaxation of the perfect crystal in our DFT code (1 atoms): 4 s on 8 vCPUs (AMD EPYC).", "r²SCAN relaxations from several starts, without symmetry, in our DFT code (64 atoms): 518 s on 16 vCPUs (AMD EPYC).", "r²SCAN search for lower electronic states in our DFT code (64 atoms): 703 s on 16 vCPUs (AMD EPYC).", "PBEsol stresses of the perfect crystal, for its volume, in our DFT code (1 atoms): 7 s on 8 vCPUs (AMD EPYC).", "PBEsol search for lower electronic states in our DFT code (64 atoms): 186 s on 16 vCPUs (AMD EPYC).", "RPBE stresses of the perfect crystal, for its volume, in our DFT code (1 atoms): 7 s on 8 vCPUs (AMD EPYC).", "RPBE search for lower electronic states in our DFT code (64 atoms): 150 s on 16 vCPUs (AMD EPYC).", "r²SCAN relaxation in our DFT code (216 atoms): 142 s on 16 vCPUs (AMD EPYC).", "r²SCAN residual resistivity in our DFT code, 3 runs (64 to 216 atoms): 53 to 458 s each on 16 vCPUs (AMD EPYC).", "PBEsol residual resistivity in our DFT code (216 atoms): 340 s on 16 vCPUs (AMD EPYC).", "RPBE residual resistivity in our DFT code (216 atoms): 320 s on 16 vCPUs (AMD EPYC).", "LAK stresses of the perfect crystal, for its volume, in our DFT code (1 atoms): 8 s on 8 vCPUs (AMD EPYC).", "LAK residual resistivity in our DFT code (216 atoms): 330 s on 16 vCPUs (AMD EPYC).", "r²SCAN+SOC residual resistivity in our DFT code (64 atoms): 318 s on 16 vCPUs (AMD EPYC).", "r²SCAN single point on the perfect supercell in our DFT code, 2 runs (64 to 216 atoms): 8 to 52 s each on 16 vCPUs (AMD EPYC).", "PBEsol single point on the perfect supercell in our DFT code (216 atoms): 41 s on 16 vCPUs (AMD EPYC).", "RPBE single point on the perfect supercell in our DFT code (216 atoms): 55 s on 16 vCPUs (AMD EPYC).", "r²SCAN stresses of the perfect crystal, for its volume, in our DFT code (1 atoms): 6 s on 8 vCPUs (AMD EPYC)."]}